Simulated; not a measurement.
{"formula": "Tc3P", "space_group": "I-42m", "property": "orbital make-up of the electronic states", "method": {"name": "r²SCAN, with Löwdin's projections of the states", "program": "our DFT code", "known_error": "In our tests on 61 crystals, our DFT code and VASP agreed within 0.05 eV on a centre and 1 point on a share nine times in ten, but another choice of orbitals often changes a share by 10 to 60% of itself, and typically moves a centre by 0.1 eV, or by 0.3 for an early metal's d and 0.7 for a metal's p."}, "notes": ["Our DFT code projects the states on free atoms' orbitals, made orthogonal by Löwdin's method, and our own script averages over energy, so counts and shares are approximate.", "A shell's centre is the mean energy of the middle 80% of its filled states, over all its element's atoms, and its marks are the means around their 10% and 90% points. Its count includes its share of the bonds, so a formally empty shell has one too.", "Energies are from the Fermi level, and states are counted down to −12 eV, or −17 for P 3p. A shell may have gaps between its marks, so its centre is a mean and needn't be a level. Weight in a distant band can pull a mark far out, and the centre too.", "Densities of states are of both spins, and are converged to about 5%, except beside narrow peaks and in dips. Those at the Fermi level are averaged over about 0.1 eV, so beside a steep edge they take in its tail.", "The rest of the states lies in shells that aren't named, such as most elements' outer s, or in no orbital, as between the atoms. Most metals' empty p shells aren't projected on, so their neighbours' counts and shares take in part of that weight."], "values": {"filled_shells": {"Tc 4d": {"electrons_per_atom": 6.1, "centre_eV": -3.13, "lower_mark_eV": -6.0, "upper_mark_eV": -0.8}, "P 3p": {"electrons_per_atom": 3.4, "centre_eV": -6.01, "lower_mark_eV": -7.5, "upper_mark_eV": -3.0}}, "states_at_the_fermi_level_per_eV_per_atom": 0.64, "mean_states_per_eV_per_atom_in_ranges_from_the_fermi_level": {"−1.5 to 0 eV": 0.71, "−0.3 to 0 eV": 0.52, "0 to 0.3 eV": 0.84, "0 to 1.5 eV": 0.9}, "shares_at_the_fermi_level_percent": {"Tc 4d": 91, "P 3p": 3, "the rest": 6}, "states_at_the_fermi_level_per_eV_per_atom_of_its_element": {"Tc 4d": 0.78, "P 3p": 0.09}}, "structure": {"cell": {"a": 9.477, "c": 4.829}, "sites": [["Tc", "8f", 0.3485, 0, 0], ["Tc", "8i", 0.0984, 0.0984, 0.1931], ["Tc", "8i", 0.2045, 0.2045, 0.7052], ["P", "8g", 0.291, 0, 0.5]], "relaxed_in": "r²SCAN", "starting_structure": "a calculated one from the Materials Project"}, "ground_state": {"method": "r²SCAN", "program": "our DFT code", "energy_above_hull_meV_per_atom": 0, "magnetic_order": "none"}, "notes_on_the_results": {"notes": ["Within 1.5 eV of the Fermi level the density of states, per eV and atom and averaged over about 0.1 eV, is highest (1.30) at +1.45 eV. Within 1.5 eV of the Fermi level it is lowest (0.52) at −0.20 eV.", "The remaining notes are on the crystal's structure and ground state.", "The crystal's relaxation began in space group I-4 with 16 atoms in the primitive cell, and ended within 0.03 Å of the higher symmetry of space group I-42m."]}, "run_times": {"this_property": ["Our DFT code, r²SCAN single point with density of states (16 atoms, 8×8×8 k-mesh, 15×15×15 k-mesh for the density of states): 2.8 min on 16 vCPUs (AMD EPYC)."]}}